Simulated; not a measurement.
{"formula": "Tl2S", "space_group": "R3", "property": "an insulator's optical gap, which is its quasiparticle gap less the exciton's binding", "method": {"name": "G₀W₀ with the Wannier–Mott model, starting from the crystal as relaxed in r²SCAN+rVV10", "program": "dft", "as_run": ["Optical gap by G₀W₀, with the Wannier–Mott model in place of the Bethe–Salpeter equation, in the DFT code, from r²SCAN's states on its structure from r²SCAN+rVV10. Spin–orbit coupling, phonons and the ions' screening are left out."], "by_quantity": ["optical gap: G₀W₀ and the Wannier–Mott model, for the lowest exciton, which may be dark or indirect; estimated for the indirect exciton, with the direct one at 1.65 eV, and with the binding by the Wannier–Mott model"], "in_general": "The lowest singlet exciton's binding energy is taken off G₀W₀'s gap from r²SCAN, which copper can make 1 eV too low. Spin–orbit coupling, phonons and the ions' screening are left out. The result missed 45 measured optical gaps above 3 eV by 0.4 eV on average, against HSE06's 0.8. It was 0.3 eV too high in d⁰ and f⁰ oxides under 5 eV, probably partly because our basis is incomplete, and averaged 0.3 too low above 5 eV. The DFT code calculates the quasiparticle levels and solves the equation. Our own scripts extrapolate both in k-points and basis, subtract the binding from the gap, and solve the Wannier–Mott model for an exciton that is too wide.", "caveats": ["No parameter was fitted to measurement, but r²SCAN is G₀W₀'s usual start here because it came nearest to measured gaps in tests, which may have included this crystal."]}, "notes": ["Optical gap by G₀W₀, with the Wannier–Mott model in place of the Bethe–Salpeter equation, in the DFT code, from r²SCAN's states on its structure from r²SCAN+rVV10. Spin–orbit coupling, phonons and the ions' screening are left out."], "caution": "Some of these results are doubtful; see the notes after them.", "structure": {"cell": {"a": 12.185, "c": 18.175}, "sites": [["Tl", "9b", 0.0758, 0.8754, 0], ["Tl", "9b", 0.0918, 0.5611, 0.9788], ["Tl", "9b", 0.0926, 0.5666, 0.3093], ["Tl", "9b", 0.197, 0.4231, 0.8488], ["Tl", "9b", 0.202, 0.0775, 0.8268], ["Tl", "9b", 0.2041, 0.0809, 0.4933], ["S", "3a", 0, 0, 0.1147], ["S", "3a", 0, 0, 0.3818], ["S", "3a", 0, 0, 0.7142], ["S", "9b", 0.0021, 0.6601, 0.1021], ["S", "9b", 0.0074, 0.3413, 0.7239]], "relaxed_in": "r²SCAN+rVV10", "starting_structure": "a measured one from the Crystallography Open Database"}, "values": {"optical_gap_by_G₀W₀_and_the_Wannier–Mott_model_in_eV": "1.53 (estimated for the indirect exciton, with the direct one at 1.65 eV, and with the binding by the Wannier–Mott model)", "energy_of_the_lowest_direct_exciton_by_G₀W₀_and_the_Wannier–Mott_model_in_eV": 1.65, "excess_of_the_least_direct_gap_over_the_band_gap_by_G₀W₀_before_the_exciton_in_eV": 0.12, "binding_energy_of_the_exciton_that_the_optical_gap_counts_in_eV": "0.05 (by the Wannier–Mott model)", "band_gap_by_G₀W₀_before_the_exciton_in_eV": 1.58, "is_found_to_have_a_dark_or_weak_lowest_exciton_with_no_bright_line_within_0.4_eV_(counted_as_no_if_its_brightness_isn't_calculated)": false}, "notes_on_the_results": {"notes": ["Band gap by G₀W₀: 1.58 eV, indirect, from Γ to the zone-boundary point k = (0, 0.5, 1). The least direct gap is 1.70 eV, at a point near k = (0.13, 0.16, 0.37). Here k is in the reciprocal axes of the conventional cell.", "The exciton is too wide for the equation's k-meshes, so its binding there isn't settled. The Wannier–Mott model stands in, with r²SCAN's masses and an electronic permittivity of 12.00 by perturbation theory. It gives a binding energy of 0.05 eV. The model is solved variationally, with a hydrogen-like orbit that has its own radius along each axis, since a mean over directions would bind this exciton too weakly. The exciton's brightness isn't calculated.", "Optical gap: 1.53 eV, with a numerical error of about 0.07 eV. That is an estimate of the indirect exciton's energy. Only the direct exciton is calculated, which lies at 1.65 eV, and the indirect one is taken to be bound as strongly. Light makes an indirect exciton only with a phonon, so absorption begins weakly.", "Spin–orbit coupling narrows r²SCAN's gap by 0.14 eV, which isn't included."], "on_the_method": {"caveats": ["The exciton is too wide for the equation's k-meshes, so its binding there isn't settled. The Wannier–Mott model stands in, with r²SCAN's masses and an electronic permittivity of 12.00 by perturbation theory. It gives a binding energy of 0.05 eV.", "Optical gap: 1.53 eV, with a numerical error of about 0.07 eV. That is an estimate of the indirect exciton's energy."], "uncertainty_of_the_calculation": {"optical gap": "0.07 eV"}}}, "run_times": {"this_calculation": ["G₀W₀@r²SCAN quasiparticle energies with their ground state, 2 runs (27 atoms): 20 s (4 k-points, 1,913 bands, 100 eV screening cutoff) and 80 s (1 k-point, 3,965 bands, 165 eV screening cutoff) on 16 vCPUs (AMD EPYC).", "G₀W₀@r²SCAN quasiparticle energies with their ground state, 2 runs (27 atoms): 37 s (2×2×2 k-mesh, 1,913 bands, 100 eV screening cutoff) and 1.7 min (1 k-point, 7,632 bands, 260 eV screening cutoff) on 60 vCPUs (AMD EPYC).", "G₀W₀@r²SCAN quasiparticle energies with their ground state, 2 runs (27 atoms, 1 k-point): 83 s (1,913 bands, 100 eV screening cutoff) and 2.5 min (2,119 bands, 105 eV screening cutoff) on 4 vCPUs (AMD EPYC).", "r²SCAN single point (27 atoms, 3×3×3 k-mesh): 56 s on 4 vCPUs (AMD EPYC).", "r²SCAN single point (27 atoms, 50 k-points): 26 s on 16 vCPUs (AMD EPYC).", "r²SCAN single point with band energies, 8 runs (27 atoms): from 7 s (3×3×3 k-mesh, bands at 3 k-points) to 41 s (3×3×3 k-mesh, bands at 50 k-points) on 16 vCPUs, summing to 3.0 min.", "r²SCAN DFPT permittivity and Born charges with their ground state (27 atoms, 81 k-points, 200-point k-mesh for the field's response in a reduced basis): 8.6 min on 32 vCPUs (AMD EPYC).", "BSE@r²SCAN singlet and triplet excitons with their ground state and RPA screening, 3 runs (27 atoms, 10 valence and 12 conduction bands, 626 empty bands in the screening, 50 eV screening cutoff): from 66 s (2×2×2 k-mesh) to 4.9 min (3×3×3 k-mesh) on 16 vCPUs, summing to 8.6 min.", "r²SCAN+SOC single point with band energies (27 atoms, 3×3×3 k-mesh, with a search for the band edges over many further k-points): 35 s on 16 vCPUs (AMD EPYC).", "Together these used 11 vCPU-hours."]}}